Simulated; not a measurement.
{"formula": "Sc2AgIn", "space_group": "P4/mmm", "property": "electric field gradients and quadrupole couplings", "method": {"name": "r²SCAN", "program": "dft", "known_error": "In our tests on 74 crystals, 83 quadrupole couplings of various elements lay typically 10% from the measured ones, and within 25% four times in five, though small ones can be far off."}, "notes": ["The gradients are for atoms at rest. Vzz is the tensor's principal value of largest size. A coupling is the size of eQVzz/h, for the isotope's tabulated quadrupole moment Q (Stone, IAEA, INDC(NDS)-0833, 2021).", "Spin–orbit coupling is left out, which can move the gradients at and beside In. In our tests it moved some heavy elements' by next to nothing, and Bi's in Bi₂Se₃ by over half."], "caution": "Some of these results are doubtful; see the notes after them.", "values": {"sites": {"Sc": {"Vzz_1e21_V_per_m2": -0.24, "asymmetry": 0.26, "isotope": "45Sc", "quadrupole_coupling_size_MHz": 1.28, "highest_NQR_line_MHz": 0.273}, "Ag": {"Vzz_1e21_V_per_m2": -1.72, "asymmetry": 0.0}, "In": {"Vzz_1e21_V_per_m2": 3.7, "asymmetry": 0.0, "Vzz_axis": "along c", "isotope": "115In", "quadrupole_coupling_size_MHz": 69.1, "highest_NQR_line_MHz": 11.5}}}, "structure": {"cell": {"a": 4.924, "c": 3.51}, "sites": [["Sc", "2e", 0, 0.5, 0.5], ["Ag", "1a", 0, 0, 0], ["In", "1c", 0.5, 0.5, 0]], "relaxed_in": "r²SCAN", "starting_structure": "a calculated one from the Open Quantum Materials Database"}, "ground_state": {"method": "r²SCAN", "program": "dft", "energy_above_hull_meV_per_atom": 22, "magnetic_order": "none"}, "notes_on_the_results": {"notes": ["By Löwdin's projections, In's p orbital along the axis of Vzz holds 0.84 electrons, and the two across it 1.05 each on average. These counts move charge from anions to cations, so they compare only between sites with like neighbours, and to about 0.03 electron. In our tests such counts followed large changes of a gradient, but not always those of about 10%.", "At Sc and Ag, a coarser mesh of k-points may change the gradient by up to a quarter, or by 0.04 × 10²¹ V/m² where it is small.", "The remaining notes are on the crystal's structure and ground state.", "Another structure of this formula, one from the Materials Project in space group Fm-3m, lies 21 meV per atom below the crystal."]}, "run_times": {"this_property": ["r²SCAN single point with electric field gradients (4 atoms, 11,264 k-points): 23 s on 16 vCPUs (Intel Xeon).", "r²SCAN single point with electric field gradients (4 atoms, 4,608 k-points): 43 s on 4 vCPUs (Intel Xeon).", "r²SCAN single point (4 atoms, 2,400 k-points): 36 s on 4 vCPUs (Intel Xeon).", "Together these used 11 vCPU-minutes."]}}